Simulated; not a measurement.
{"property": "core-level binding energies and their shifts (XPS)", "surface": "bare GaN(10-10)", "species": "What this step leaves on the surface.", "step": "Dissociative adsorption, on bare GaN(10-10): MoO₂Cl₂ dissociates at its bond to Cl", "equation": "MoO₂Cl₂ → MoO₂Cl* + Cl*", "notation": "A star marks what is bound to the surface.", "molecules": ["MoO₂Cl₂, dichlorodioxomolybdenum"], "structure_from": "r²SCAN+rVV10 in our DFT code relaxed it, after a search with a learned potential. In that functional the step's energy is -3.54 eV, where a negative one is downhill. That doesn't show that the step occurs, and the product may have lower forms.", "series": ["Core levels after a step on several surfaces: MoO₂Cl₂ dissociates at its bond to Cl, changing the surface"], "slab": "The slab was cut from the bulk crystal, with 4 bilayers and a bare, relaxed back. The lowest 2 are held. Here its cell has 48 Ga, 48 N, Mo, 2 O and 2 Cl in all, on 0.99 nm², which makes 1.01 of the added species per nm².", "definition": "A binding energy is the energy that takes one electron out of that atom's core shell, with the other electrons relaxed and the nuclei held, as in the main line of an X-ray photoelectron spectrum (XPS). It counts from the clean face's vacuum level, with the substrate's own lines held where they are on the clean face, as spectra are aligned in practice. A measured spectrum counts from the sample's Fermi level, and so lies several eV lower, so it's the distances between the lines here, the substrate's included, that compare with one. A shift is this line less the other, so that a positive one is a higher binding energy. Its initial-state part is the change in the depth of the shell's Kohn–Sham level without a hole, and its final-state part is the rest, which is negative where the hole is better screened. Satellites, multiplets and vibrations are left out.", "method": "Plane-wave PAW DFT in VASP 6.6.1, in r²SCAN, HSE06 and PBEsol, all on that one structure, with a cutoff of 450 eV, real-space projectors, Gaussian smearing of 0.05 eV, the Γ point, and the Coulomb kernel cut off across the vacuum. The PAW files are Ga_d, N_GW, Mo_sv, O and Cl_GW. Each energy is the difference of two self-consistent total energies, with and without the hole (ΔSCF). The hole is spherical and has no spin, and the rest of the core is frozen. The runs have no spin. The electron leaves the slab. Our own classical correction turns the thin slab, with a hole in every cell, into a thick solid with one hole. It treats the hole as a charge in a layered dielectric (after Komsa and Pasquarello, Phys. Rev. Lett. 110, 095505, 2013), whose permittivity is the slab's own answer to a field in r²SCAN. With a hole the bands' fillings are held, with few or no empty bands, so VASP's warnings of too few bands and of their order are expected. The energy is minimised until a step gains under 3 meV, or for at most 16 steps (twice, if those still gain over 30), in PBEsol from the ground state's orbitals, and then in each other functional from the last one's. That aims at the state which grows out of the ground state, though where the hole pulls an empty level down, electrons can drift into it. Charges are Bader's, from critic2, and count the hole's own. They're only a rough guide to a shift, since a hole makes its atom's basin swell, and the border between two atoms of one element moves easily. So a species' gain of Bader electrons overstates what the hole draws from the slab, most of all where its atom is bonded to the surface. A bond here is a distance within about 0.4 Å of the sum of two covalent radii.", "scale": "", "known_errors": "Our lab check was on OH, water and small molecules on oxides, half of them on TiO₂. r²SCAN missed 14 measured shifts between two lines of one element in one sample by 0.30 eV on average, or 11% of their mean size (HSE06 by 0.31 eV and PBEsol by 0.29 eV), and by 1.1 at most, and had the right sign in 14 of the 14 of 0.2 eV or more. It missed 4 distances between lines of unlike elements by 0.34 eV on average, or 0.16% (HSE06 by 0.26 eV and PBEsol by 0.53 eV), and by 0.5 at most. That met our own marks. It had no case like this one, with such a species on this sort of substrate, so these values' errors may be larger. A transition metal's own line in a compound is less sure: r²SCAN missed 6 measured shifts of Ti, Cr, Fe and Co between gases by 0.45 eV on average, or 18% (HSE06 by 0.30 eV). The scale of Mo and Ga is set in a metallic crystal, and carries over to other materials less well. On such scales r²SCAN's binding energies of gases were off from measurements by -0.1 to +0.1 eV for Sn, -1.2 to -0.3 eV for Ti, -1.1 to -0.3 eV for Cr, +0.3 to +0.4 eV for Fe and +0.2 to +0.9 eV for Co (at most 0.3%), and no other element was tested. A distance between such a line and another element's has that error too, and shifts between like compounds should be surer. On the molecules by which we chose the PAW files, r²SCAN's shifts differed on average from those of all-electron PySCF, whose whole core relaxes, by 0.17 eV for Mo (3%; 4 molecules; 0.04 eV in the final-state part alone), 0.09 eV for Cl (3%; 7 molecules; 0.03 eV in the final-state part alone), 0.03 eV for O (2%; 8 molecules; 0.05 eV in the final-state part alone), 0.04 eV for Ga (2%; 4 molecules; 0.29 eV in the final-state part alone) and 0.04 eV for N (1%; 8 molecules; 0.02 eV in the final-state part alone). In tests on a few insulators and semiconductors, a line moved by 0.03 eV on average and 0.16 at most with the holes twice as far apart, at the same coverage (21 holes, in PBEsol); by 0.03 eV on average and 0.10 at most with a thicker slab (9 holes, in PBEsol); by 0.01 eV on average and 0.08 at most with a finer k-mesh (15 holes, in PBEsol); by 0.03 eV on average and 0.13 at most with a cutoff of 600 eV and exact projectors (9 holes, in r²SCAN). Between our thin slabs of one compound, the distance of the substrate's own lines from each other varies by up to about 0.4 eV (0.7 in SrTiO₃). No shift of a surface species from a free molecule was checked against measurements, and such a one also has the error of the face's vacuum level. The lines are for this coverage, and include the field of the species in the other cells. In three PBEsol tests outside metals, a quarter of the coverage moved a line by 0.14 to 0.37 eV, or 14 to 27% of the species' change to the vacuum level. A line also depends on its structure: bonds 0.02 Å shorter moved one molecule's Hf 4f by 0.22 eV.", "substrate": {"about": "Its own lines are of a hole on one atom near the clean slab's middle, which is only 5 Å under its outermost atoms, moved by their initial-state shifts to the mean of that element's atoms there.", "binding_energy_eV": {"Ga 2p3/2": {"r²SCAN": 1121.56, "HSE06": 1121.52, "PBEsol": 1121.49}, "N 1s": {"r²SCAN": 401.79, "HSE06": 401.79, "PBEsol": 402.08}}, "electronic_permittivity_in_the_slab's_middle_in_r²SCAN": 6.0, "change_of_the_vacuum_level_from_the_clean_face's_in_r²SCAN_eV": 0.94}, "lines": [{"line": "Mo 3d5/2", "atom": "Mo1", "which_is": "Mo in ClMoO2, bonded to 2 O and Cl, and to 2 N and Ga of the surface", "atoms_like_it_with_itself": 1, "bond_lengths_ang": {"O": [1.66, 1.78], "Cl": [2.53], "surface N": [1.97, 2.31], "surface Ga": [2.62]}, "height_over_the_clean_face's_outermost_heavy_atom_ang": 1.4, "rerun": "So r²SCAN and HSE06 were run again from r²SCAN's own ground state, which stops sooner, with less of that transfer, and those are the values here. Where a transfer is real, the first value may be the better one. PBEsol's correction for the images takes the new dipole too. At first r²SCAN gave 236.49 eV.", "doubt": "Its energy was slow to settle, probably as electrons drifted into a level that the hole pulls down. So every functional's value may include some or all of that transfer, and a measured line may be split, or lie higher. The functionals differ by over 1 eV, which is far more than usual.", "binding_energy_eV": {"r²SCAN": 236.68, "HSE06": 237.43, "PBEsol": 236.23}, "shifts": [{"from": "free MoO2Cl2's Mo bonded to 2 O and 2 Cl", "eV": {"r²SCAN": -2.93, "HSE06": -2.84, "PBEsol": -2.91}, "initial-state_part_in_r²SCAN_eV": -0.3, "final-state_part_in_r²SCAN_eV": -2.63}], "in_r²SCAN": {"bader_charge_without_and_with_the_hole_e": [2.46, 2.08], "species'_gain_of_bader_electrons_with_the_hole": 0.8, "correction_for_the_hole's_images_already_included_eV": 3.14}}, {"line": "Cl 2p3/2", "atom": "Cl2", "which_is": "Cl in ClMoO2, bonded to Mo, and to Ga of the surface", "atoms_like_it_with_itself": 1, "bond_lengths_ang": {"Mo": [2.53], "surface Ga": [2.35]}, "height_over_the_clean_face's_outermost_heavy_atom_ang": 2.1, "binding_energy_eV": {"r²SCAN": 204.01, "HSE06": 204.03, "PBEsol": 204.05}, "shifts": [{"from": "free MoO2Cl2's Cl bonded to Mo", "eV": {"r²SCAN": -2.53, "HSE06": -2.56, "PBEsol": -2.52}, "initial-state_part_in_r²SCAN_eV": -0.83, "final-state_part_in_r²SCAN_eV": -1.7}], "in_r²SCAN": {"bader_charge_without_and_with_the_hole_e": [-0.57, 0.06], "species'_gain_of_bader_electrons_with_the_hole": 0.35, "correction_for_the_hole's_images_already_included_eV": 3.35}}, {"line": "O 1s", "atom": "O3", "which_is": "O in ClMoO2, bonded to Mo, and to Ga of the surface", "atoms_like_it_with_itself": 1, "bond_lengths_ang": {"Mo": [1.78], "surface Ga": [1.96]}, "height_over_the_clean_face's_outermost_heavy_atom_ang": 1.6, "doubt": "Its energy was slow to settle, probably as electrons drifted into a level that the hole pulls down. So every functional's value may include some or all of that transfer, and a measured line may be split, or lie higher. ", "binding_energy_eV": {"r²SCAN": 535.65, "HSE06": 535.67, "PBEsol": 535.78}, "shifts": [{"from": "free MoO2Cl2's O bonded to Mo", "eV": {"r²SCAN": -2.74, "HSE06": -2.77, "PBEsol": -2.68}, "initial-state_part_in_r²SCAN_eV": -0.75, "final-state_part_in_r²SCAN_eV": -1.99}], "in_r²SCAN": {"bader_charge_without_and_with_the_hole_e": [-0.97, -0.66], "species'_gain_of_bader_electrons_with_the_hole": 0.5, "correction_for_the_hole's_images_already_included_eV": 3.23}}, {"line": "Cl 2p3/2", "atom": "Cl4", "which_is": "Cl, bonded to Ga of the surface", "atoms_like_it_with_itself": 1, "bond_lengths_ang": {"surface Ga": [2.15]}, "height_over_the_clean_face's_outermost_heavy_atom_ang": 2.1, "binding_energy_eV": {"r²SCAN": 203.08, "HSE06": 203.0, "PBEsol": 203.15}, "shifts": [{"from": "free MoO2Cl2's Cl bonded to Mo", "eV": {"r²SCAN": -3.47, "HSE06": -3.59, "PBEsol": -3.42}, "initial-state_part_in_r²SCAN_eV": -2.15, "final-state_part_in_r²SCAN_eV": -1.32}], "in_r²SCAN": {"bader_charge_without_and_with_the_hole_e": [-0.59, 0.1], "species'_gain_of_bader_electrons_with_the_hole": 0.26, "correction_for_the_hole's_images_already_included_eV": 3.41}}, {"line": "O 1s", "atom": "O5", "which_is": "O in ClMoO2, bonded to Mo", "atoms_like_it_with_itself": 1, "bond_lengths_ang": {"Mo": [1.66]}, "height_over_the_clean_face's_outermost_heavy_atom_ang": 2.8, "doubt": "Its energy was slow to settle, probably as electrons drifted into a level that the hole pulls down. So every functional's value may include some or all of that transfer, and a measured line may be split, or lie higher. ", "binding_energy_eV": {"r²SCAN": 536.04, "HSE06": 536.17, "PBEsol": 536.15}, "shifts": [{"from": "free MoO2Cl2's O bonded to Mo", "eV": {"r²SCAN": -2.35, "HSE06": -2.27, "PBEsol": -2.32}, "initial-state_part_in_r²SCAN_eV": -0.28, "final-state_part_in_r²SCAN_eV": -2.07}], "in_r²SCAN": {"bader_charge_without_and_with_the_hole_e": [-0.71, -0.48], "species'_gain_of_bader_electrons_with_the_hole": 0.55, "correction_for_the_hole's_images_already_included_eV": 3.26}}, {"line": "Ga 2p3/2", "atom": "Ga6", "which_is": "surface Ga bonded to 4 N, and to Mo of the species", "atoms_like_it_with_itself": 1, "bond_lengths_ang": {"N": [1.84, 1.92, 1.96, 2.02], "species Mo": [2.62]}, "height_over_the_clean_face's_outermost_heavy_atom_ang": -1.2, "binding_energy_eV": {"r²SCAN": 1122.11, "HSE06": 1122.08, "PBEsol": 1121.99}, "shifts": [{"from": "the substrate's own line", "eV": {"r²SCAN": 0.54, "HSE06": 0.57, "PBEsol": 0.49}, "initial-state_part_in_r²SCAN_eV": 0.69, "final-state_part_in_r²SCAN_eV": -0.15}], "in_r²SCAN": {"bader_charge_without_and_with_the_hole_e": [1.53, 1.84], "correction_for_the_hole's_images_already_included_eV": 3.08}}, {"line": "N 1s", "atom": "N7", "which_is": "surface N bonded to 3 Ga, and to Mo of the species", "atoms_like_it_with_itself": 2, "bond_lengths_ang": {"Ga": [1.89, 1.96, 2.02], "species Mo": [2.31]}, "height_over_the_clean_face's_outermost_heavy_atom_ang": 0.1, "binding_energy_eV": {"r²SCAN": 402.02, "HSE06": 402.1, "PBEsol": 402.27}, "shifts": [{"from": "the substrate's own line", "eV": {"r²SCAN": 0.23, "HSE06": 0.31, "PBEsol": 0.19}, "initial-state_part_in_r²SCAN_eV": 0.37, "final-state_part_in_r²SCAN_eV": -0.14}], "in_r²SCAN": {"bader_charge_without_and_with_the_hole_e": [-1.54, -1.32], "range_of_the_like_atoms'_initial-state_shifts_from_this_one_eV": [0.0, 0.19], "correction_for_the_hole's_images_already_included_eV": 3.12}}, {"line": "Ga 2p3/2", "atom": "Ga8", "which_is": "surface Ga bonded to 3 N, and to Cl of the species", "atoms_like_it_with_itself": 2, "bond_lengths_ang": {"N": [1.83, 1.94, 1.97], "species Cl": [2.35]}, "height_over_the_clean_face's_outermost_heavy_atom_ang": -0.1, "binding_energy_eV": {"r²SCAN": 1121.85, "HSE06": 1121.84, "PBEsol": 1121.76}, "shifts": [{"from": "the substrate's own line", "eV": {"r²SCAN": 0.29, "HSE06": 0.33, "PBEsol": 0.27}, "initial-state_part_in_r²SCAN_eV": 0.19, "final-state_part_in_r²SCAN_eV": 0.1}], "in_r²SCAN": {"bader_charge_without_and_with_the_hole_e": [1.58, 1.89], "range_of_the_like_atoms'_initial-state_shifts_from_this_one_eV": [0.0, 0.25], "correction_for_the_hole's_images_already_included_eV": 3.13}}, {"line": "Ga 2p3/2", "atom": "Ga9", "which_is": "surface Ga bonded to 3 N, and to O of the species", "atoms_like_it_with_itself": 1, "bond_lengths_ang": {"N": [1.82, 1.95, 1.98], "species O": [1.96]}, "height_over_the_clean_face's_outermost_heavy_atom_ang": 0.0, "binding_energy_eV": {"r²SCAN": 1121.72, "HSE06": 1121.71, "PBEsol": 1121.64}, "shifts": [{"from": "the substrate's own line", "eV": {"r²SCAN": 0.16, "HSE06": 0.19, "PBEsol": 0.15}, "initial-state_part_in_r²SCAN_eV": -0.02, "final-state_part_in_r²SCAN_eV": 0.18}], "in_r²SCAN": {"bader_charge_without_and_with_the_hole_e": [1.66, 1.99], "correction_for_the_hole's_images_already_included_eV": 3.11}}], "agreement_of_the_functionals": {"shifts_whose_sign_they_agree_on": 9, "shifts_whose_sign_they_disagree_on": 0, "their_mean_span": "0.08 eV, or 5% of the shifts' mean size"}, "clean_face's_top_atoms'_binding_energies_in_r²SCAN_eV": ["N bonded to 3 Ga, 0.0 Å deep: 400.98", "Ga bonded to 3 N, 0.3 Å deep: 1122.21", "Ga bonded to 4 N, 0.8 Å deep: 1121.22", "N bonded to 4 Ga, 0.9 Å deep: 402.21"], "structure": {"about": "In Å, with z along the outward normal. The atoms with lines are numbered, and the rest of the species and the slab's nearest atoms follow.", "cell_ang": [[10.845, 0.0, 0.0], [-4.937, 9.095, 0.0], [0.0, 0.0, 22.0]], "atoms": ["Mo1 0.00 0.00 0.00", "Cl2 -2.41 0.40 0.65", "O3 0.21 1.76 0.21", "Cl4 3.02 -2.28 0.72", "O5 0.49 -0.78 1.39", "Ga6 -0.20 -0.32 -2.59", "N7 -1.11 -1.51 -1.34", "Ga8 -2.86 1.31 -1.47", "Ga9 -0.05 2.79 -1.44", "N -0.90 4.40 -1.47", "N -3.72 2.93 -1.43", "N 0.18 -0.92 -4.29", "Ga -0.33 -3.20 -1.64", "N -1.09 1.36 -2.32", "N -3.87 -0.12 -2.28", "N 1.71 2.88 -2.26", "N 1.40 -0.19 -1.37", "Ga -2.94 -1.80 -2.15", "Ga 2.51 -1.86 -1.33", "Ga -1.58 -1.08 -5.08", "Ga 1.27 0.47 -5.08", "Ga -5.40 2.71 -2.19", "Ga -2.60 4.20 -2.21", "Ga 0.17 5.74 -2.19", "Ga -1.42 2.00 -4.16", "Ga 1.13 -2.63 -4.19", "Ga -4.18 0.46 -4.16", "Ga 1.38 3.49 -4.15", "N 1.42 -3.13 -2.30", "Ga -5.65 -0.20 -1.64", "Ga 2.72 4.36 -1.64", "Ga 2.65 1.20 -2.21", "N -2.61 -2.36 -4.08"]}, "run_times": ["the ground state of a slab in VASP, in PBEsol and then r²SCAN and then HSE06, with its answer to a field (101 atoms): 2,082 s on 16 vCPUs (Intel Xeon).", "a core hole of a slab in VASP, in PBEsol and then r²SCAN and then HSE06, 9 runs (101 atoms): 1,007 to 2,261 s each on 16 vCPUs (AMD EPYC, Intel Xeon).", "a core hole of a slab in VASP, in r²SCAN and then HSE06 (101 atoms): 3,134 s on 16 vCPUs (Intel Xeon)."]}